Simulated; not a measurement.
{"formula": "AlVF6", "space_group": "R-3", "property": "band gap and magnetic moments under pressure", "method": {"name": "r²SCAN+U (U = 1 eV on V), from cells of slightly less and more volume with the shape and atoms relaxed, at 0 K", "program": "dft", "known_error": "In our tests of r²SCAN on nine mostly stiff crystals without moments, the gap's dE/d ln V was on average 1.0 eV from the measured one and its dE/dP 7 meV per GPa, though a soft crystal's error per GPa can be many times that, and those tests say nothing of a magnet's slopes."}, "notes": ["The remaining notes are on the crystal's structure and ground state.", "In our tests on five chlorides and bromides, the gap in r²SCAN with a U was up to 1.5 eV too narrow. We have tested no fluoride, whose gap may be several eV too narrow.", "r²SCAN+U can choose the wrong magnetic order, or give one to a crystal that really has none."], "caution": "Some of these results are doubtful; see the notes after them.", "values": {"gap_slope_with_pressure_meV_per_GPa": 24.5, "gap_slope_with_log_volume_eV": -0.77, "least_direct_gap_slope_with_log_volume_eV": -0.2, "log_moment_slope_with_log_volume": -0.01, "hydrostatic_bulk_modulus_GPa": 31.4}, "structure": {"cell": {"a": 4.979, "c": 12.985}, "sites": [["Al", "3a", 0, 0, 0], ["V", "3b", 0, 0, 0.5], ["F", "18f", 0.0134, 0.4019, 0.7468]], "relaxed_in": "r²SCAN+U (U = 1 eV on V)", "starting_structure": "a calculated one from the Alexandria database"}, "ground_state": {"method": "r²SCAN+U", "program": "dft", "energy_above_hull_meV_per_atom": 5, "band_gap_eV": 1.85, "magnetic_order": "ferromagnetic", "kind_of_order_is_decided_in_this_method": false}, "notes_on_the_results": {"notes": ["With 2% less and more volume (steps of 0.02 in ln V), and the shape and atoms relaxed, in the same magnetic order, the pressure changes by +0.64 and −0.61 GPa, which is a bulk modulus of 31.4 GPa. Each 1% of volume changes a by 0.51% and c by −0.02%.", "The r²SCAN+U gap changes by +14 meV when squeezed and by −16 meV when stretched, so dE/d ln V is −0.77 eV and dE/dP is 24.5 meV per GPa.", "The least direct gap changes by +3 meV when squeezed and by −5 meV when stretched, so its dE/d ln V is −0.20 eV and its dE/dP is 6.4 meV per GPa.", "The integral of the spin density's size, which is 0.26 μB per atom, changes by +0.02% when squeezed and by −0.02% when stretched, so d ln m/d ln V is −0.01. The net moment doesn't change.", "A slope of under 1 eV in the volume is within the method's error, so even its sign is unsure.", "The remaining notes are on the crystal's structure and ground state.", "The magnetic order is undecided, since the lowest states are too close to rank with confidence.", "The gap depends on the order: in r²SCAN+U and on the same k-points, another state, with opposed spins and no net moment, has a gap that is 0.05 eV wider."]}, "run_times": {"this_property": ["r²SCAN+U relaxation in a fixed cell, 5 runs (8 atoms, 432 k-points, spin-polarised): from 7 s (1 step) to 14 s (2 steps) on 16 vCPUs (AMD EPYC), summing to 54 s.", "r²SCAN+U single point with band energies, 2 runs (8 atoms, 432 k-points, spin-polarised): 17 s (bands at 41 k-points) and 18 s (bands at 42 k-points) on 4 vCPUs (AMD EPYC).", "r²SCAN+U single point with band energies (8 atoms, 432 k-points, bands at 40 k-points, spin-polarised): 9 s on 16 vCPUs (AMD EPYC).", "Together these used 19 vCPU-minutes."]}}